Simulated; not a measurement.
{"formula": "BiRuTe", "space_group": "P2_1/c", "property": "phonon spectrum", "method": {"name": "harmonic phonons by finite displacements in r²SCAN", "program": "The DFT code for the forces and phonopy 4.13 for the interpolation, with our own scripts for the force constants and sums", "known_error": "In our tests of r²SCAN on insulators without moments, the highest optical frequency at Γ, without any longitudinal shift, was typically 1.3% from the measured one (91 crystals) and the entropy at 298 K 1.2% (62), with nine in ten within about 6 and 4%, but one soft polar mode was 30% too low."}, "notes": ["The force constants are from frozen waves at 8 distinct wavevectors, on a superlattice that is at least 13 Å across.", "The LO–TO splitting is from Born charges and ε∞ found by perturbation theory with r²SCAN.", "The optical frequencies at Γ are without the shift of the longitudinal modes.", "The sums over the modes are given whether or not the crystal survives to each temperature, and leave out anharmonicity and thermal expansion.", "An instability between the calculated wavevectors could be missed, as could a weak one to a uniform strain.", "The Debye temperature is that of a Debye spectrum with the same mean frequency, and can lie far from the usual one, which rests on the sound waves.", "The dispersion's lines are in the reciprocal axes of the conventional cell, and run from Γ up to the wave that doubles the primitive cell. A point with * is interpolated, which is least sure for the lowest branches, and can make a real mode imaginary. At ζ = 0 the longitudinal modes have their shift for that direction.", "Wavevectors q are in the reciprocal axes of the conventional cell.", "The vibrations are calculated without spin–orbit coupling, which can shift them with such heavy atoms.", "The remaining notes are on the crystal's structure and ground state.", "Without spin–orbit coupling, the gap in r²SCAN of a compound of Pb, Bi or Po can be far wider than the real one, as it is in PbTe and Bi₂Te₃."], "structure": {"cell": {"a": 6.806, "b": 6.679, "c": 6.845, "beta": 114.38}, "sites": [["Bi", "4e", 0.1407, 0.143, 0.3797], ["Ru", "4e", 0.286, 0.5067, 0.2963], ["Te", "4e", 0.349, 0.6363, 0.6758]], "relaxed_in": "r²SCAN", "starting_structure": "a calculated one, made by putting other elements into a structure from the Materials Project or the Crystallography Open Database and relaxing it with the learned potential PET-OMat"}, "values": {"has_imaginary_modes": false, "highest_frequency_cm-1": 259, "optical_frequencies_at_gamma_cm-1": [66, 68, 88, 89, 94, 94, 101, 106, 108, 122, 122, 128, 129, 136, 140, 144, 155, 157, 158, 163, 177, 184, 189, 190, 193, 198, 206, 209, 211, 230, 230, 235, 244], "highest_longitudinal_frequency_at_gamma_cm-1": 259, "frequencies_at_zone_boundary_cm-1": {"q = (1/2, 0, 0)": [49, 57, 58, 58, 87, 90, 97, 98, 99, 102, 103, 106, 115, 120, 121, 122, 123, 133, 146, 149, 159, 164, 168, 172, 193, 195, 197, 198, 208, 208, 213, 220, 225, 236, 245, 247], "q = (0, 0, 1/2)": [54, 54, 59, 59, 88, 88, 94, 94, 99, 99, 106, 106, 124, 124, 126, 126, 132, 132, 140, 140, 156, 156, 169, 169, 195, 195, 204, 204, 207, 207, 216, 216, 229, 229, 247, 247], "q = (0, 1/2, 0)": [55, 55, 64, 64, 79, 79, 96, 96, 101, 101, 108, 108, 110, 110, 121, 121, 133, 133, 149, 149, 155, 155, 169, 169, 188, 188, 198, 198, 208, 208, 215, 215, 230, 230, 245, 245], "q = (1/2, 0, 1/2)": [67, 67, 70, 70, 81, 81, 94, 94, 101, 101, 107, 107, 120, 120, 126, 126, 133, 133, 137, 137, 156, 156, 171, 171, 188, 188, 200, 200, 207, 207, 211, 211, 231, 231, 251, 251], "q = (0, 1/2, 1/2)": [69, 69, 75, 75, 85, 85, 91, 91, 98, 98, 101, 101, 120, 120, 125, 125, 138, 138, 144, 144, 146, 146, 169, 169, 201, 201, 207, 207, 208, 208, 216, 216, 230, 230, 244, 244], "q = (1/2, 1/2, 1/2)": [69, 69, 74, 74, 80, 80, 83, 83, 98, 98, 109, 109, 124, 124, 128, 128, 137, 137, 148, 148, 149, 149, 166, 166, 186, 186, 204, 204, 211, 211, 216, 216, 230, 230, 246, 246], "q = (1/2, 1/2, 0)": [70, 70, 76, 76, 86, 86, 90, 90, 95, 95, 102, 102, 117, 117, 128, 128, 132, 132, 141, 141, 152, 152, 170, 170, 198, 198, 207, 207, 211, 211, 218, 218, 226, 226, 246, 246]}, "dispersion_cm-1": {"(ζ, 0, 0)": {"ζ = 0": [0, 0, 0, 66, 68, 88, 89, 94, 94, 101, 106, 109, 122, 122, 128, 129, 136, 140, 146, 155, 158, 158, 163, 177, 184, 190, 190, 193, 206, 209, 211, 218, 230, 230, 244, 249], "ζ = 1/4*": [29, 33, 57, 65, 68, 87, 90, 92, 98, 103, 106, 107, 120, 120, 124, 129, 134, 136, 143, 152, 158, 161, 166, 173, 190, 191, 194, 196, 207, 208, 212, 219, 228, 233, 245, 248], "ζ = 1/2": [49, 57, 58, 58, 87, 90, 97, 98, 99, 102, 103, 106, 115, 120, 121, 122, 123, 133, 146, 149, 159, 164, 168, 172, 193, 195, 197, 198, 208, 208, 213, 220, 225, 236, 245, 247]}, "(0, ζ, 0)": {"ζ = 0": [0, 0, 0, 66, 68, 89, 92, 94, 94, 101, 106, 108, 122, 122, 128, 130, 136, 141, 144, 156, 157, 158, 163, 177, 184, 189, 193, 198, 200, 206, 209, 211, 230, 230, 235, 258], "ζ = 1/4*": [28, 37, 56, 70, 73, 78, 86, 95, 98, 103, 105, 108, 113, 119, 126, 127, 139, 143, 147, 149, 150, 158, 167, 173, 186, 189, 194, 198, 204, 209, 212, 212, 230, 230, 237, 254], "ζ = 1/2": [55, 55, 64, 64, 79, 79, 96, 96, 101, 101, 108, 108, 110, 110, 121, 121, 133, 133, 149, 149, 155, 155, 169, 169, 188, 188, 198, 198, 208, 208, 215, 215, 230, 230, 245, 245]}, "(0, 0, ζ)": {"ζ = 0": [0, 0, 0, 66, 68, 88, 89, 94, 94, 101, 106, 108, 122, 127, 128, 129, 136, 140, 144, 155, 157, 158, 163, 177, 184, 190, 190, 193, 206, 209, 211, 219, 230, 230, 244, 251], "ζ = 1/4*": [31, 33, 57, 66, 68, 85, 90, 93, 99, 101, 104, 107, 119, 127, 129, 130, 137, 140, 140, 144, 155, 159, 166, 172, 191, 194, 197, 197, 208, 208, 211, 221, 229, 230, 245, 250], "ζ = 1/2": [54, 54, 59, 59, 88, 88, 94, 94, 99, 99, 106, 106, 124, 124, 126, 126, 132, 132, 140, 140, 156, 156, 169, 169, 195, 195, 204, 204, 207, 207, 216, 216, 229, 229, 247, 247]}}, "density_of_states": {"bin_width_cm-1": 20, "percent_of_modes": [0, 1, 3, 10, 12, 11, 13, 11, 6, 7, 14, 6, 5]}, "mean_frequency_cm-1": 147, "mean_frequency_by_element_cm-1": {"Bi": 102, "Ru": 188, "Te": 150}, "debye_temperature_of_the_mean_frequency_K": 282, "widest_gap_cm-1": 7, "branch_groups": [{"branches": 24, "range_cm-1": [0, 177], "kinetic_energy_percent": {"Bi": 49, "Te": 37, "Ru": 14}}, {"branches": 12, "range_cm-1": [184, 259], "kinetic_energy_percent": {"Ru": 72, "Te": 26}}], "zero_point_energy_meV_per_atom": 27.3, "vibrational_free_energy_meV_per_atom": {"50 K": 27, "100 K": 22, "200 K": 1, "298 K": -31, "600 K": -174, "1000 K": -424}, "vibrational_entropy_J_per_K_mol_atoms": {"50 K": 4.0, "100 K": 13.0, "200 K": 27.0, "298 K": 36.3, "600 K": 53.3, "1000 K": 65.9}, "isochoric_heat_capacity_J_per_K_mol_atoms": {"50 K": 8.4, "100 K": 17.3, "200 K": 22.5, "298 K": 23.8, "600 K": 24.7, "1000 K": 24.8}, "isochoric_specific_heat_at_298_K_J_per_g_K": 0.163, "mean_on_site_force_constant_N_per_m": {"Bi": 142, "Ru": 224, "Te": 190}, "rms_displacement_along_one_axis_at_298_K_Å": {"Bi": 0.069, "Ru": 0.06, "Te": 0.066}, "rms_displacement_along_one_axis_at_0_K_Å": {"Bi": 0.03, "Ru": 0.032, "Te": 0.032}, "rms_displacement_by_axis_at_298_K_Å": {"Bi": {"a": 0.07, "b": 0.068, "c": 0.071}, "Ru": {"a": 0.061, "b": 0.059, "c": 0.06}, "Te": {"a": 0.066, "b": 0.064, "c": 0.065}}}, "ground_state": {"method": "r²SCAN", "program": "dft", "energy_above_hull_meV_per_atom": 0, "magnetic_order": "none"}, "notes_on_the_results": {"notes": ["The zone's boundary is listed only where a wave doubles the cell. The softest mode there has 47% of its kinetic energy on Bi, 34% on Te and 19% on Ru, and moves the atoms mostly along c."]}, "run_times": {"this_property": ["r²SCAN single point, 82 runs: from 19 s (12 atoms, 6×6×6 k-mesh) to 2.9 min (24 atoms, 108 k-points) on 16 vCPUs, summing to 1.9 h.", "r²SCAN DFPT permittivity and Born charges with their ground state (12 atoms, 150 k-points, 486-point k-mesh for the density and further k-points of its own for the field's response): 3.1 min on 16 vCPUs (AMD EPYC).", "phonopy, phonon spectrum and thermal properties from given force constants (12 atoms): 3 s on 4 vCPUs (AMD EPYC).", "phonopy, phonon density of states from given force constants (12 atoms): 2 s on 4 vCPUs (AMD EPYC).", "phonopy, phonon dispersion from given force constants (12 atoms): 1 s on 4 vCPUs (AMD EPYC).", "Together these used 32 vCPU-hours."]}}